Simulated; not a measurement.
{"formula": "Hf2TiNi2Pd2As4", "space_group": "Pm", "property": "orbital make-up of the electronic states", "method": {"name": "r²SCAN, with Löwdin's projections of the states", "program": "our DFT code", "known_error": "In our tests on 61 crystals, our DFT code and VASP agreed within 0.05 eV on a centre and 1 point on a share nine times in ten, but another choice of orbitals often changes a share by 10 to 60% of itself, and typically moves a centre by 0.1 eV, or by 0.3 for an early metal's d and 0.7 for a metal's p."}, "notes": ["Our DFT code projects the states on free atoms' orbitals, made orthogonal by Löwdin's method, and our own script averages over energy, so counts and shares are approximate.", "A shell's centre is the mean energy of the middle 80% of its filled states, over all its element's atoms, and its marks are the means around their 10% and 90% points. Its count includes its share of the bonds, so a formally empty shell has one too.", "Energies are from the Fermi level, and states are counted down to −12 eV, or −17 for Hf 5d, Ti 3d, As 4s and As 4p. A shell may have gaps between its marks, so its centre is a mean and needn't be a level. Weight in a distant band can pull a mark far out, and the centre too.", "Densities of states are of both spins, and are converged to about 5%, except beside narrow peaks and in dips. Those at the Fermi level are averaged over about 0.1 eV, so beside a steep edge they take in its tail.", "The rest of the states lies in shells that aren't named, such as most elements' outer s, or in no orbital, as between the atoms. Most metals' empty p shells aren't projected on, so their neighbours' counts and shares take in part of that weight.", "These states are calculated without spin–orbit coupling, which would split Hf 5d."], "structure": {"cell": {"a": 6.4, "b": 3.787, "c": 7.482, "beta": 91.47}, "sites": [["Hf", "1a", 0, 0, 0], ["Hf", "1b", 0.0744, 0.5, 0.3799], ["Ti", "1a", 0.504, 0, 0.8836], ["Ni", "1b", 0.1661, 0.5, 0.7503], ["Ni", "1b", 0.6882, 0.5, 0.1288], ["Pd", "1a", 0.3864, 0, 0.2682], ["Pd", "1a", 0.9005, 0, 0.6258], ["As", "1a", 0.3073, 0, 0.5924], ["As", "1a", 0.7782, 0, 0.3041], ["As", "1b", 0.3001, 0.5, 0.0514], ["As", "1b", 0.7665, 0.5, 0.8167]], "relaxed_in": "r²SCAN", "starting_structure": "a calculated one from the Open Quantum Materials Database"}, "values": {"filled_shells": {"Hf 5d": {"electrons_per_atom": 3.1, "centre_eV": -3.33, "lower_mark_eV": null, "upper_mark_eV": -0.8}, "Ti 3d": {"electrons_per_atom": 3.0, "centre_eV": -2.36, "lower_mark_eV": -6.4, "upper_mark_eV": -0.6}, "Ni 3d": {"electrons_per_atom": 8.9, "centre_eV": -2.18, "lower_mark_eV": -4.0, "upper_mark_eV": -0.9}, "Pd 4d": {"electrons_per_atom": 9.2, "centre_eV": -3.86, "lower_mark_eV": -5.7, "upper_mark_eV": -1.8}, "As 4s": {"electrons_per_atom": 1.5, "centre_eV": -12.24, "lower_mark_eV": -13.2, "upper_mark_eV": -7.8}, "As 4p": {"electrons_per_atom": 3.8, "centre_eV": -4.38, "lower_mark_eV": -6.6, "upper_mark_eV": -1.4}}, "states_at_the_fermi_level_per_eV_per_atom": 0.092, "mean_states_per_eV_per_atom_in_ranges_from_the_fermi_level": {"−1.5 to 0 eV": 0.6, "−0.3 to 0 eV": 0.12, "0 to 0.3 eV": 0.37, "0 to 1.5 eV": 0.57}, "shares_at_the_fermi_level_percent": {"Ni 3d": 22, "Ti 3d": 22, "Hf 5d": 21, "As 4p": 21, "Pd 4d": 9, "As 4s": 1, "the rest": 4}, "states_at_the_fermi_level_per_eV_per_atom_of_its_element": {"Hf 5d": 0.11, "Ti 3d": 0.22, "Ni 3d": 0.11, "Pd 4d": 0.048, "As 4s": 0.003, "As 4p": 0.052}}, "ground_state": {"method": "r²SCAN", "program": "our DFT code", "energy_above_hull_meV_per_atom": 13, "magnetic_order": "none"}, "notes_on_the_results": {"notes": ["Part of Hf 5d lies far down, among the s bands, which pull its lower mark down to −8.7 eV, so that isn't given as a value.", "Within 1.5 eV of the Fermi level the density of states, per eV and atom and averaged over about 0.1 eV, is highest (0.89) at −0.75 eV. Within 1.5 eV of the Fermi level it is lowest (0.081) at −0.05 eV."]}, "run_times": {"this_property": ["Our DFT code, r²SCAN single point with density of states (11 atoms, 270 k-points, 1,683-point k-mesh for the density of states): 1.8 min on 16 vCPUs (AMD EPYC)."]}}